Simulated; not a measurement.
{"formula": "Ba6Bi2SbAs", "space_group": "P2_1/c", "property": "refractive index and optical absorption", "method": {"name": "r²SCAN+rVV10 by independent particles, moved to HSE06's gap, without excitons, local fields, phonons or spin–orbit coupling", "program": "dft", "known_error": "In our tests on 54 crystals with direct gaps over 1.2 eV, it missed the refractive index measured below the gap by 3% on average, while Abbe numbers were about a quarter too high, and absorption near the edge was often only half the measured."}, "notes": ["If p, d or f levels of Bi and Sb form a band edge, spin–orbit coupling mixes them, which can brighten a weak or forbidden transition, though not one that parity forbids, and can shrink the spread between polarisations.", "The onsets share the error of HSE06's gap. In our tests on 56 compounds of Tl, Pb or Bi, HSE06 without spin–orbit coupling missed the measured gap by 0.5 eV on average, and was usually too wide.", "The remaining notes are on the crystal's structure and ground state.", "Without spin–orbit coupling, the gap in r²SCAN+rVV10 of a compound of Pb, Bi or Po can be far wider than the real one, as it is in PbTe and Bi₂Te₃.", "With spin–orbit coupling a gap in r²SCAN+rVV10 is usually too narrow, so it needn't be nearer the real one than the gap without."], "caution": "Some of these results are doubtful; see the notes after them.", "values": {"refractive_index_at_long_wavelengths": 2.91, "electronic_permittivity": 8.49, "refractive_index_at_589_nm": 3.89, "refractive_index_at_589_nm_by_polarisation": {"along b": 3.86, "at 8° from a": 3.81, "nearly perpendicular to the ab plane": 4.04}, "birefringence_at_long_wavelengths": 0.097, "birefringence_at_589_nm": 0.23, "abbe_number": null, "onset_of_direct_absorption_at_1_per_μm_eV": 1.27, "onset_above_band_gap_eV": 0.14, "onset_of_direct_absorption_at_10_per_μm_eV": 1.86, "direct_absorption_at_589_nm_per_μm": 26, "efficiency_of_an_ideal_solar_cell_0.5_μm_thick_by_direct_absorption_percent": 28.7}, "structure": {"cell": {"a": 8.48, "b": 9.148, "c": 14.705, "beta": 125.13}, "sites": [["Ba", "4e", 0.1251, 0.1823, 0.4336], ["Ba", "4e", 0.2535, 0.6948, 0.4304], ["Ba", "4e", 0.3985, 0.0697, 0.257], ["Bi", "4e", 0.2215, 0.0807, 0.7494], ["Sb", "2a", 0, 0, 0], ["As", "2d", 0.5, 0, 0.5]], "relaxed_in": "r²SCAN+rVV10", "starting_structure": "a calculated one from the Alexandria database"}, "ground_state": {"method": "r²SCAN+rVV10", "program": "dft", "energy_above_hull_meV_per_atom": 56, "magnetic_order": "none"}, "notes_on_the_results": {"notes": ["Every transition is moved up by 0.19 eV, which makes the least direct gap 1.13 eV, as in HSE06. That is also its band gap.", "The transition across r²SCAN+rVV10's least direct gap, at Γ, is weak: its Kane energy 2|p|²/m is 0.93 eV, as a mean over polarisations. The first transition at that point whose mean Kane energy is 1 eV or more lies 1.32 eV higher.", "Some polarisation reaches 1 per μm at 1.17 eV, and at 1.37 eV all of them do, a spread of 0.20 eV. The first polarisation lies at 24° from c and the last at 59° from c, 83° apart.", "Up to 8 eV, the mean ε₂, smoothed by 0.1 eV, has a peak of 11 at 3.1 eV.", "Light of 589 nm lies above the direct gap, so the index there is the real part of a complex one, which we haven't tested and which can change fast with the wavelength. The mean index doesn't rise from 656 nm to 486, where it is 3.85 and 3.21, so it has no Abbe number.", "Sunlight (AM1.5G) offers 43.6 mA/cm² above the band gap of 1.13 eV, of which a film 500 nm thick on a mirror, with no reflection at its front, absorbs 37.6. With only the radiative loss of a perfect absorber with that gap, a film's efficiency would be 28.7%.", "Spin–orbit coupling, which is left out, narrows the least direct gap by 0.25 eV, and may move the onsets by as much."]}, "run_times": {"this_property": ["HSE06 single point with band energies (20 atoms, 8 k-points, bands at 5 k-points): 29 s on 32 vCPUs (AMD EPYC).", "r²SCAN+rVV10 single point with independent-particle optics (20 atoms, 36 k-points, 18-point k-mesh for the optics, 332 bands, k·p interpolation between the k-points): 65 s on 16 vCPUs (AMD EPYC).", "r²SCAN+rVV10 single point with independent-particle optics (20 atoms, 36 k-points, 1 k-point for the optics, 98 empty bands): 50 s on 16 vCPUs (AMD EPYC).", "Together these used 46 vCPU-minutes."]}}